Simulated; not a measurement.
{"fragment": "CHCHCHCC", "formula": "C5H3", "covered_by": "Cl*, 6 in the cell, or 5.6 a nm²", "face": "RuAl(100)", "about": "Part of a network of reactions for the thermal atomic layer deposition of RuAl on itself. The slab was cut from the crystal at rev-vdW-DF2's lattice (a = 2.993 Å), and is 8.8 Å thick, with its lowest 57% of atoms held and Al outermost. In rev-vdW-DF2 it had the lowest surface energy of 8 endings of 5 low-index faces that aren't polar, each in its smallest cell, at chemical potentials midway between those of the film's equilibria with its two neighbouring solids. In rev-vdW-DF2's tests of this slab with Cl, CO and an adatom, a finer k-mesh than the energies' moved an energy of adsorption by up to 0.02 eV (0.9%), a wider cell (where the site was the same) by 0.02 eV (0.9%), and more held layers by 0.02 eV (1.2%), where the percentages are of those energies' mean size.", "method": "Plane-wave PAW DFT in our DFT code. rev-vdW-DF2 made the structures and vibrations, from starts that learned potentials proposed, and r²SCAN+rVV10, optB88-vdW and RPBE are single points on those structures. optB88-vdW is close kin to rev-vdW-DF2, so their agreement shows little. RPBE has no dispersion, so it binds large fragments too weakly, to the slab and to each other. A star marks what is adsorbed. Energies are electronic, with no zero-point energy unless they say so. PET-MAD ran with D3 dispersion. The slab is Al48Ru36, with its lowest 48 atoms held, in a cell of 1.07 nm² by 25 Å, with a dipole correction. Its k-mesh is 2×2 shifted for structures and 3×3 for energies, which are extrapolated from a Gaussian smearing of 0.2 eV. Each energy had a search for lower electronic states. rev-vdW-DF2's also tested for a magnet, and the other methods have spin only where it found one. In a bond or a structure the slab's atoms are marked (s) and the layer's (l), and z is from the slab's highest atom under the layer alone. Atoms count as bonded within 1.22 times the sum of their covalent radii plus 0.1 Å, and hollows of different stacking aren't told apart. Wavenumbers are with the slab held still, so by the reduced mass the stretch of a bond to one of its atoms is too low, by up to about half where that atom is much the lighter. The layer is held still too, so the stretch of a heavy atom's bond to one of its light atoms can be several times too low. The layer's copies are spectators, and whatever the equation names is added to them. Every structure has that same count, which stay whole on the slab but are arranged anew, and its energy is taken against the layer alone, as its own search arranged it, which needn't be the lowest way. What is added can squeeze the spectators into the rest of a small cell, which can cost more than on a wide face at this coverage. Only a metal atom that is added, bare or in a complex, may bond to spectators, and not if one of its ligands is their like. Any other bond to one counts as another species, and so as another step. Whether such a layer would form, or last at a process's temperature, isn't tested here.", "the_layer_alone_in_rev-vdW-DF2": {"copies_by_their_bonds": {"Cl to 1 Al": 3, "Cl to 2 Al": 3}}, "known_errors": ["Against 9 binding energies of H, O and small molecules on Ru, Rh and Ir, derived from measurements, the mean absolute error was 0.33 eV (29% of the mean size) in rev-vdW-DF2, 0.49 (43%) in r²SCAN+rVV10, 0.33 (29%) in optB88-vdW and 0.29 (25%) in RPBE. In rev-vdW-DF2, all of them were too strong. RPBE's error is mostly that of NH₃ and two alkanes, which it binds too weakly or not at all. In rev-vdW-DF2, 7 differences between them of over 0.2 eV (0.61 on average) were 25% off, and 100% had the right sign. So rev-vdW-DF2 missed our pass mark (0.2 eV and 25%, with differences under 50% off and 85% right in sign). Trends between faces are barely tested. No measured case had a halogen, a precursor or a large ligand, or was on Mo or a compound.", "That check is of clean faces. Among spectators only two values were checked, water's binding among O on Ru and CO's barrier to burning among O on Rh (with 0.44 of a layer, against the measured 0.5), and the mean absolute error was 0.18 eV (20% of the mean size) in rev-vdW-DF2, 0.33 (37%) in r²SCAN+rVV10, 0.18 (21%) in optB88-vdW and 0.27 (30%) in RPBE. These are too few for a pass.", "A lower arrangement may exist. A fragment that is no step's reactant has seldom had such a start.", "Of 161 random states and tops on covered faces, a search twice as long from another seed found one lower by over 0.1 eV for 29 (18%), by 1.12 eV at most, and only a higher one for 25. It found one for 1 of the 2 that had none.", "In 14 random cases with no spin in the narrower cells, VASP's r²SCAN+rVV10 gave the saddles' heights over their two ends within 0.008 eV of this program's on average (1.0% of their mean size), and 0.04 eV at worst."], "search": "The learned potential PET-MAD relaxed 56 starts, and then 32 changes to the lowest. Some were set aside, as it bonded to a spectator (3 starts); it broke up (3 starts). Another learned potential relaxed the lowest again. DFT relaxed 2 of the proposed structures.", "reaction": "5 CH4(g) → CHCHCHCC* + 8.5 H2(g)", "its_energy_eV": {"covered": {"rev-vdW-DF2": 6.81, "r²SCAN+rVV10": 7.47, "optB88-vdW": 6.77, "RPBE": 8.81, "range": "2.04 eV, 27% of their mean size (0.70 eV without RPBE)", "signs": "agree"}, "clean": {"rev-vdW-DF2": 6.85, "r²SCAN+rVV10": 7.9, "optB88-vdW": 6.68, "RPBE": 8.19}}, "rise_from_the_clean_face_eV": {"rev-vdW-DF2": -0.04, "r²SCAN+rVV10": -0.43, "optB88-vdW": 0.09, "RPBE": 0.62, "range": "1.05 eV, 356% of their mean size (0.52 eV without RPBE)", "signs": "differ"}, "in_rev-vdW-DF2": {"bonded": "C to 2 Al and 2 Ru (×2); C to 1 Al; C to 2 Al", "bonded_on_the_clean_face": "C to 2 Al and 1 Ru; C to 2 Al (×2); C to 1 Al", "bonds_to_the_slab_Å": {"C1–Ru(s)": [1.91, 2.01], "C1–Al(s)": [2.11, 2.2], "C2–Al(s)": [2.06, 2.17], "C2–Ru(s)": [2.24, 2.26], "C3–Al(s)": [2.07], "C7–Al(s)": [2.04, 2.2]}, "own_bonds_Å": {"C1–C2": 1.45, "C2–C3": 1.51, "C3–H4": 1.1, "C3–C5": 1.43, "C5–H6": 1.1, "C5–C7": 1.4, "C7–H8": 1.1}, "bader_charge_e": -2.99, "bader_charges_e": {"C1": -0.92, "C2": -0.79, "C3": -0.45, "H4": 0.06, "C5": -0.03, "H6": 0.07, "C7": -0.99, "H8": 0.07}, "work_function_eV": {"the_layer_alone": 5.76, "with_it": 5.45}, "to_the_nearest_spectators_Å": ["H4–Cl(l) 2.81", "H8–Cl(l) 2.83", "H8–Cl(l) 3.04"], "structure_Å": "C1 0.00 0.00 -0.21; C2 0.35 -1.33 0.23; C3 1.16 -1.63 1.47; H4 0.78 -2.42 2.13; C5 1.97 -0.62 2.06; H6 2.48 -0.93 2.98; C7 2.23 0.66 1.56; H8 2.89 1.26 2.21; Ru(s) -1.00 1.14 -1.37; Ru(s) 1.36 -0.47 -1.60; Al(s) 1.25 1.67 0.09; Al(s) -1.66 -1.16 0.66; Ru(s) -0.25 -2.81 -1.35; Al(s) 2.03 -2.66 -0.11; Al(s) 3.45 0.03 -0.16; Cl(l) -1.97 -2.99 2.07; Cl(l) 5.42 2.54 2.08; Cl(l) 2.27 4.23 2.04"}, "notes_on_the_results": {"doubts": ["CHCHCHCC*, with the layer, moves an atom of the slab by about 1.41 Å, so it doesn't simply lie on the face as that was cut."]}, "run_times": ["a search for a fragment's layers with the learned potential PET-MAD (104 atoms): 2,814 s on 16 vCPUs (AMD EPYC).", "anneals by molecular dynamics, and relaxations with a learned potential, and not DFT (90 atoms): 114 s on one shared H100.", "relaxations with a learned potential, and not DFT, 2 runs (90 to 98 atoms): 2 s each on one shared H100.", "rev-vdW-DF2 relaxation of a slab in our DFT code, 7 runs (90 to 98 atoms): 58 to 224 s each on 16 vCPUs (AMD EPYC, Intel Xeon).", "rev-vdW-DF2 single point on a slab in our DFT code, with a search for lower electronic states, 3 runs (90 to 98 atoms): 25 to 278 s each on 16 vCPUs (AMD EPYC).", "a search for a fragment's poses with the learned potential PET-MAD (92 atoms): 1,155 s on 16 vCPUs (AMD EPYC).", "a search for a fragment's poses among spectators with the learned potential PET-MAD (98 atoms): 332 s on 16 vCPUs (AMD EPYC).", "r²SCAN+rVV10 single point on a slab in our DFT code, with a search for lower electronic states, 2 runs (90 to 98 atoms): 163 to 398 s each on 16 vCPUs (AMD EPYC, Intel Xeon).", "optB88-vdW single point on a slab in our DFT code, with a search for lower electronic states, 2 runs (90 to 98 atoms): 56 to 194 s each on 16 vCPUs (AMD EPYC, Intel Xeon).", "RPBE single point on a slab in our DFT code, with a search for lower electronic states, 2 runs (90 to 98 atoms): 41 to 74 s each on 16 vCPUs (AMD EPYC, Intel Xeon).", "rev-vdW-DF2 force constants of an adsorbate by finite differences in our DFT code, 2 runs (98 atoms): 369 to 1,146 s each on 16 vCPUs (AMD EPYC, Intel Xeon)."]}